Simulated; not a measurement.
{"material": "amorphous SiO₂/largely crystalline HfO₂ with an oxide layer of 50% Dy and 50% Gd, at 3.6×10¹⁴ cations/cm²", "family": "thinner and thicker dipole layers between amorphous silica and largely crystalline hafnia", "design": {"dopant": "Dy", "codopant": "Gd", "share": 50, "cations": 4}, "added_cations_1e14_per_cm2": {"Dy": 1.81, "Gd": 1.81}, "method": "Learned potentials made this structure. NEP89 quenched the two films, and PET-MAD relaxed them, and then, with every mass set to 25 u, melted the middle of the stack at 5000 K, held it at 3200 K for 4.5 ps, cooled it to 1400 K in 9 ps and then to 100 K, and relaxed it. r²SCAN in VASP at 420 eV (PAW, Γ point, dipole correction) then relaxed it for up to 12 steps, towards 0.12 eV/Å. Atoms tagged 0 stayed where the potentials put them, and those tagged 2 moved as one body. A threshold shift is the vacuum step of a blank, which is the same stack with a layer of HfO₂, less this stack's. The learned potential is poor for open 4f shells, so it melted Y in place of Dy, and only the DFT relaxation tells the two apart. There Dy is trivalent, with its 4f electrons held in the core, so their levels are left out of the gap. The learned potential is poor for open 4f shells, so it melted Y in place of Gd, and only the DFT relaxation tells the two apart. There Gd is trivalent, with its 4f electrons held in the core, so their levels are left out of the gap. Our DFT code has no PAW file of Eu, Gd or Yb with 4f in the core, so VASP calculated these cells. The undoped ones are our DFT code's. The blank's layer has as many cations as this one. What HSE06 adds to the blank is taken from a blank with eight. No cell was tested for whether bonds still join the silica to the hafnia.", "check_against_measurements": "At this dose the method failed its check. With La, Al and Y, mean shifts from the blank were 0.165 V off, where predicting no shift gives 0.166, though the three came out in the measured order. From the stack with no layer, which wasn't the check's zero, they were 0.05 V off. The measured values were interpolated or scaled from other doses, and the other elements and quantities are unchecked at this one. Measured with Dy alone, in other stacks: about −0.25 V from a 1 nm cap, of which an unknown share reached the interface (Van Elshocht et al., Journal of Vacuum Science and Technology B 27, 209, 2009). Measured with Gd alone, in other stacks: about −0.35 V from a cap of unknown dose, though +0.11 V without the gate's silicon overlayer (Caraveo-Frescas et al., Applied Physics Letters, 2012).", "limits": "There is no silicon channel, gate metal or fixed charge, and the layer was put at the interface by hand. The potentials have no explicit long-range electrostatics. PET-MAD's energies favour large dipoles more than r²SCAN's do, so it probably exaggerates differences between layers. The slab's free faces can set its gap. The melt's height is fixed by an assumed volume for each oxide, which the added thickness mostly repeats.", "note": "This is one small glass. Its step scatters from glass to glass by 0.6 to 1.2 V, depending on the layer, so only the mean of many is a prediction. A state's shares are of its weight inside VASP's PAW spheres, and another division would give other shares.", "caution": "Some of these results are doubtful; see the notes after them.", "zero_of_the_shifts": "The blank only adds HfO₂ to HfO₂, which should shift nothing, yet its vacuum step lies 0.21 ± 0.05 V from that of the stack with no layer, for an unknown cause. So the zero of these shifts is unsure by about that much, and those from the blank were mostly more negative than the measured ones.", "threshold_shift_of_all_cells_V": {"mean": -0.305, "standard_error": 0.072, "cells": 127, "mean_from_the_stack_with_no_layer": -0.09}, "r2SCAN": {"vacuum_step_hafnia_less_silica_eV": -0.362, "slab_gap_eV": 4.084, "highest_filled_state_shares": {"O": 0.94, "Si": 0.0, "Hf": 0.05, "Dy": 0.0, "Gd": 0.01}, "lowest_empty_state_shares": {"O": 0.41, "Si": 0.21, "Hf": 0.06, "Dy": 0.28, "Gd": 0.04}, "threshold_shift_V": -1.149, "largest_force_left_eV_per_angstrom": 0.111, "dopants": {"Dy": {"effective_coordination_number": 4.31, "oxygen_bond_angstrom": 2.185, "share_of_its_oxygens_on_Si": 0.78, "share_of_its_oxygens_on_Hf": 0.33}, "Gd": {"effective_coordination_number": 4.42, "oxygen_bond_angstrom": 2.226, "share_of_its_oxygens_on_Si": 0.67, "share_of_its_oxygens_on_Hf": 0.44}}, "Si_O_Si_bridges": 37, "oxygens_on_one_Si": 23, "O_O_bonds": 0}, "structure_from_the_learned_potentials": {"cell_angstrom": [10.5, 10.5, 28.0], "elements": "O O O O O O Si O Si Si Si O O O O O Si Si Si O O O O O O Si Si Si O O O Si O O O O Si O O O O Si O O O O Si Si O O Si Si O O Si O O O O O Si Si Si Si O O O Si O O O Si O O Hf O O Hf O Hf O O O Hf O Hf O O O O Hf O Hf Hf Hf Hf O O O O O O Hf O O O Hf O Hf O O O O Hf O O Hf Hf O O O Hf O O Hf O Hf O O O Hf Hf O O O Hf Hf O O O O Hf O O O O O O O Dy O Gd Dy Gd", "tags": "1011100110110100010100100110001000010111100100001000111100111110010101012111221222212211122121112112112221111211222212122112211221112212211122211111111111", "positions_angstrom": [[7.802, 2.435, 10.038], [5.072, 6.774, 6.462], [6.493, 6.49, 10.581], [8.898, 2.623, 17.098], [10.069, 8.201, 15.383], [7.881, 7.636, 6.124], [1.552, 8.604, 6.467], [5.79, 9.028, 10.606], [3.148, 6.021, 9.593], [4.148, 9.952, 6.3], [9.368, 9.901, 10.737], [3.48, 4.956, 10.755], [2.979, 3.093, 6.369], [2.401, 0.877, 13.833], [3.766, 5.393, 8.192], [9.77, 1.144, 8.556], [4.413, 2.364, 6.6], [4.928, 10.315, 11.278], [8.202, 1.289, 8.96], [7.782, 3.772, 12.416], [1.189, 4.68, 7.951], [5.832, 3.13, 6.292], [1.883, 5.182, 12.844], [2.469, 7.542, 7.332], [9.342, 5.638, 5.403], [3.019, 2.316, 14.012], [3.4, 4.75, 12.366], [9.357, 4.074, 5.85], [6.7, 7.83, 8.316], [0.802, 9.751, 7.33], [1.558, 6.409, 9.616], [0.252, 5.694, 8.812], [4.373, 0.968, 5.752], [9.897, 6.681, 7.811], [2.63, 5.498, 5.868], [9.106, 8.57, 11.577], [3.447, 0.871, 8.754], [5.984, 0.928, 11.756], [0.313, 9.892, 9.937], [8.921, 0.141, 17.024], [7.541, 0.035, 14.035], [7.42, 2.819, 6.572], [1.883, 1.278, 8.57], [3.518, 3.159, 12.687], [0.444, 3.66, 5.762], [4.423, 2.023, 8.189], [1.805, 4.212, 6.494], [0.62, 0.262, 8.57], [5.166, 4.565, 15.472], [3.784, 10.035, 7.892], [9.432, 7.019, 6.271], [6.34, 7.835, 6.738], [4.297, 9.546, 12.554], [9.735, 5.081, 9.862], [5.813, 7.652, 9.689], [1.915, 7.974, 14.201], [8.34, 2.939, 5.164], [7.462, 1.465, 7.506], [6.802, 7.067, 16.765], [3.843, 0.473, 10.274], [4.896, 3.127, 16.098], [0.972, 7.308, 15.281], [1.033, 4.533, 14.048], [3.541, 6.37, 6.917], [8.438, 3.956, 7.248], [8.098, 10.325, 9.725], [2.795, 9.296, 5.594], [10.018, 1.348, 17.82], [5.598, 9.187, 6.174], [4.176, 7.33, 9.758], [0.24, 7.899, 5.728], [8.477, 3.934, 13.92], [7.781, 3.086, 20.818], [0.656, 0.043, 17.803], [7.58, 6.594, 18.604], [3.586, 4.878, 19.284], [7.78, 10.087, 20.818], [3.942, 1.332, 21.315], [0.661, 5.672, 15.172], [1.277, 6.581, 22.41], [7.824, 1.334, 22.775], [10.309, 6.583, 21.016], [10.308, 3.083, 21.018], [7.421, 3.045, 18.678], [2.571, 4.832, 22.786], [1.277, 3.081, 22.41], [4.536, 5.685, 13.022], [1.46, 7.44, 16.82], [9.132, 1.274, 19.209], [7.824, 4.833, 22.773], [6.531, 3.08, 22.405], [8.917, 8.526, 19.072], [9.194, 4.832, 21.302], [7.468, 1.009, 15.848], [7.426, 10.107, 18.725], [2.52, 10.014, 18.663], [0.131, 1.332, 22.831], [7.152, 7.207, 13.582], [7.957, 5.007, 14.961], [5.384, 1.331, 22.836], [1.913, 3.349, 14.723], [6.625, 4.844, 18.522], [1.277, 10.08, 22.411], [0.13, 4.833, 22.832], [2.53, 6.585, 20.829], [6.516, 1.324, 19.028], [10.095, 4.567, 17.464], [9.081, 4.507, 19.124], [5.05, 8.357, 17.212], [10.307, 10.081, 21.019], [10.074, 3.998, 13.611], [6.389, 8.342, 18.851], [5.055, 10.081, 21.023], [6.531, 6.58, 22.404], [2.572, 1.335, 22.787], [5.384, 8.33, 22.836], [2.552, 3.231, 18.686], [9.194, 1.332, 21.303], [1.219, 8.319, 19.012], [2.529, 3.086, 20.827], [7.782, 6.585, 20.818], [2.621, 6.634, 18.593], [4.045, 6.678, 17.265], [2.572, 8.334, 22.784], [3.943, 8.331, 21.313], [9.384, 6.499, 17.537], [7.7, 1.561, 12.426], [5.384, 4.831, 22.836], [7.823, 8.333, 22.772], [0.662, 2.588, 17.898], [6.199, 6.18, 15.144], [10.319, 8.502, 17.618], [0.13, 8.33, 22.832], [5.055, 3.081, 21.023], [4.979, 7.953, 14.984], [6.531, 10.08, 22.405], [9.195, 8.331, 21.302], [1.33, 5.01, 18.193], [3.781, 8.43, 19.136], [3.726, 3.139, 17.171], [5.056, 6.58, 21.021], [3.942, 4.831, 21.314], [2.529, 10.088, 20.828], [6.43, 10.074, 16.818], [3.255, 1.324, 19.163], [4.388, 2.102, 14.912], [9.307, 0.617, 11.869], [8.131, 2.382, 14.34], [6.313, 2.502, 16.643], [7.815, 4.641, 10.407], [3.482, 9.701, 16.863], [5.336, 7.576, 12.534], [3.302, 9.568, 14.588], [8.683, 8.687, 13.659]]}, "structure_after_r2SCAN": {"cell_angstrom": [10.5, 10.5, 28.0], "elements": "O O O O O O Si O Si Si Si O O O O O Si Si Si O O O O O O Si Si Si O O O Si O O O O Si O O O O Si O O O O Si Si O O Si Si O O Si O O O O O Si Si Si Si O O O Si O O O Si O O Hf O O Hf O Hf O O O Hf O Hf O O O O Hf O Hf Hf Hf Hf O O O O O O Hf O O O Hf O Hf O O O O Hf O O Hf Hf O O O Hf O O Hf O Hf O O O Hf Hf O O O Hf Hf O O O O Hf O O O O O O O Dy O Gd Dy Gd", "tags": "1011100110110100010100100110001000010111100100001000111100111110010101012111221222212211122121112112112221111211222212122112211221112212211122211111111111", "positions_angstrom": [[7.772, 2.435, 10.013], [5.072, 6.774, 6.462], [6.508, 6.464, 10.556], [8.936, 2.595, 17.011], [10.171, 8.102, 15.329], [7.881, 7.636, 6.124], [1.552, 8.604, 6.467], [5.773, 9.025, 10.572], [3.134, 5.995, 9.598], [4.148, 9.952, 6.3], [9.368, 9.905, 10.721], [3.408, 4.846, 10.685], [2.979, 3.093, 6.369], [2.39, 0.768, 13.808], [3.766, 5.393, 8.192], [9.77, 1.144, 8.556], [4.413, 2.364, 6.6], [4.921, 10.297, 11.274], [8.202, 1.289, 8.96], [7.8, 3.771, 12.369], [1.189, 4.68, 7.951], [5.832, 3.13, 6.292], [1.814, 5.023, 12.765], [2.469, 7.542, 7.332], [9.342, 5.638, 5.403], [3.031, 2.202, 13.953], [3.34, 4.615, 12.294], [9.357, 4.074, 5.85], [6.7, 7.83, 8.316], [0.802, 9.751, 7.33], [1.555, 6.42, 9.599], [0.252, 5.694, 8.812], [4.373, 0.968, 5.752], [9.897, 6.681, 7.811], [2.63, 5.498, 5.868], [9.1, 8.57, 11.55], [3.447, 0.871, 8.754], [5.99, 0.898, 11.75], [0.318, 9.887, 9.927], [8.96, 0.122, 16.889], [7.586, 0.02, 13.97], [7.42, 2.819, 6.572], [1.883, 1.278, 8.57], [3.483, 3.024, 12.599], [0.444, 3.66, 5.762], [4.423, 2.023, 8.189], [1.805, 4.212, 6.494], [0.62, 0.262, 8.57], [5.229, 4.495, 15.367], [3.784, 10.035, 7.892], [9.432, 7.019, 6.271], [6.34, 7.835, 6.738], [4.274, 9.514, 12.527], [9.734, 5.062, 9.846], [5.819, 7.638, 9.693], [1.991, 7.793, 14.098], [8.34, 2.939, 5.164], [7.462, 1.465, 7.506], [6.887, 7.082, 16.694], [3.846, 0.474, 10.268], [4.927, 3.067, 16.0], [1.046, 7.171, 15.205], [1.022, 4.388, 14.011], [3.541, 6.37, 6.917], [8.438, 3.956, 7.248], [8.099, 10.312, 9.696], [2.795, 9.296, 5.594], [10.065, 1.279, 17.702], [5.598, 9.187, 6.174], [4.181, 7.279, 9.799], [0.24, 7.899, 5.728], [8.447, 3.911, 13.893], [7.822, 3.025, 20.696], [0.694, -0.043, 17.698], [7.646, 6.558, 18.511], [3.643, 4.804, 19.166], [7.822, 10.026, 20.696], [3.984, 1.271, 21.193], [0.686, 5.541, 15.136], [1.318, 6.52, 22.288], [7.866, 1.273, 22.653], [10.35, 6.522, 20.894], [10.349, 3.022, 20.896], [7.475, 3.006, 18.582], [2.613, 4.771, 22.664], [1.319, 3.02, 22.288], [4.45, 5.564, 12.953], [1.566, 7.315, 16.73], [9.188, 1.198, 19.098], [7.866, 4.772, 22.651], [6.573, 3.02, 22.282], [8.976, 8.464, 18.954], [9.236, 4.771, 21.18], [7.471, 0.978, 15.788], [7.502, 10.057, 18.629], [2.55, 9.958, 18.563], [0.172, 1.27, 22.709], [7.119, 7.134, 13.54], [7.986, 5.024, 14.917], [5.426, 1.27, 22.714], [1.932, 3.229, 14.672], [6.702, 4.814, 18.403], [1.319, 10.02, 22.289], [0.172, 4.772, 22.71], [2.572, 6.524, 20.707], [6.598, 1.264, 18.905], [10.159, 4.496, 17.39], [9.138, 4.45, 19.036], [5.109, 8.342, 17.18], [10.348, 10.02, 20.897], [10.052, 3.851, 13.629], [6.448, 8.305, 18.79], [5.097, 10.02, 20.901], [6.572, 6.519, 22.282], [2.613, 1.274, 22.665], [5.425, 8.269, 22.714], [2.591, 3.166, 18.58], [9.236, 1.271, 21.181], [1.294, 8.234, 18.902], [2.571, 3.025, 20.705], [7.823, 6.524, 20.695], [2.72, 6.543, 18.472], [4.186, 6.616, 17.181], [2.614, 8.273, 22.662], [3.985, 8.27, 21.191], [9.452, 6.425, 17.46], [7.695, 1.54, 12.409], [5.426, 4.77, 22.713], [7.865, 8.272, 22.65], [0.708, 2.518, 17.793], [6.204, 6.156, 15.144], [10.405, 8.378, 17.538], [0.171, 8.269, 22.71], [5.097, 3.02, 20.901], [4.991, 7.895, 14.907], [6.573, 10.019, 22.283], [9.236, 8.27, 21.18], [1.391, 4.937, 18.106], [3.831, 8.377, 19.02], [3.726, 3.093, 17.041], [5.097, 6.52, 20.899], [3.984, 4.77, 21.192], [2.571, 10.026, 20.706], [6.469, 10.015, 16.737], [3.285, 1.261, 19.043], [4.432, 2.031, 14.814], [9.308, 0.651, 11.812], [8.009, 2.386, 14.304], [6.325, 2.452, 16.593], [7.805, 4.624, 10.382], [3.526, 9.649, 16.786], [5.246, 7.485, 12.52], [3.277, 9.462, 14.548], [8.682, 8.599, 13.652]]}, "notes_on_the_results": {"known_limit": "Where our DFT code holds a lanthanide's 4f shell in the core, it uses pslibrary's PAW files with an added f projector. That projector was set by agreement with VASP, so a repeat in VASP isn't wholly independent. "}, "run_times": ["melt and quench of 2 cells with the learned potential PET-MAD, 64 runs (154 atoms): 1,922 to 4,210 s each on 4 vCPUs (AMD EPYC, Intel Xeon).", "r²SCAN relaxation in VASP, 128 runs (154 atoms): 624 to 10,352 s each on 16 vCPUs (AMD EPYC, Intel Xeon).", "HSE06 single point in VASP, 4 runs (154 atoms): 999 to 1,909 s each on 16 vCPUs (AMD EPYC, Intel Xeon)."]}